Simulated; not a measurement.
{"formula": "Ba3OSe2", "space_group": "C2/c", "property": "refractive index and optical absorption", "method": {"name": "r²SCAN+rVV10 by independent particles, moved to HSE06's gap, without excitons, local fields, phonons or spin–orbit coupling", "program": "dft", "known_error": "In our tests on 54 crystals with direct gaps over 1.2 eV, it missed the refractive index measured below the gap by 3% on average, while Abbe numbers were about a quarter too high, and absorption near the edge was often only half the measured."}, "notes": ["The onsets share the error of HSE06's gap. In our tests on 150 semiconductors to which it gave 1 to 4 eV, HSE06 missed the measured gap by 0.3 eV on average, and was up to about 1 eV too narrow in ionic ones.", "Coordinates of k are in the reciprocal axes of the conventional cell.", "The remaining notes are on the crystal's structure and ground state.", "The gap in r²SCAN+rVV10 is typically 20 to 30% too narrow, by our tests."], "caution": "Some of these results are doubtful; see the notes after them.", "values": {"refractive_index_at_long_wavelengths": 2.11, "electronic_permittivity": 4.46, "refractive_index_at_589_nm": 2.21, "refractive_index_at_589_nm_by_polarisation": {"along b": 2.2, "along a": 2.21, "perpendicular to the ab plane": 2.23}, "birefringence_at_long_wavelengths": 0.024, "birefringence_at_589_nm": 0.031, "abbe_number": 15, "onset_of_direct_absorption_at_1_per_μm_eV": 3.61, "onset_above_band_gap_eV": 0.05, "onset_of_direct_absorption_at_10_per_μm_eV": 3.9, "direct_absorption_at_589_nm_per_μm": 0, "efficiency_of_an_ideal_solar_cell_0.5_μm_thick_by_direct_absorption_percent": 0.8}, "structure": {"cell": {"a": 7.007, "b": 14.212, "c": 15.691, "beta": 94.71}, "sites": [["Ba", "4e", 0, 0.0137, 0.25], ["Ba", "4e", 0, 0.4003, 0.25], ["Ba", "8f", 0.185, 0.3245, 0.8684], ["Ba", "8f", 0.2363, 0.0975, 0.5318], ["O", "8f", 0.2224, 0.4958, 0.8416], ["Se", "8f", 0.2203, 0.2069, 0.3427], ["Se", "8f", 0.241, 0.1019, 0.9273]], "relaxed_in": "r²SCAN+rVV10", "starting_structure": "a calculated one from the Alexandria database"}, "ground_state": {"method": "r²SCAN+rVV10", "program": "dft", "energy_above_hull_meV_per_atom": 71, "magnetic_order": "none"}, "notes_on_the_results": {"notes": ["Every transition is moved up by 0.58 eV, which makes the least direct gap 3.56 eV, as in HSE06. That is also its band gap.", "The transition across r²SCAN+rVV10's least direct gap, at a point near k = (0, 0.8, 0), is weak: its Kane energy 2|p|²/m is 0.18 eV, as a mean over polarisations. That is summed over the 2 transitions within about 0.03 eV of the lowest. The first transition at that point whose mean Kane energy is 1 eV or more lies 0.35 eV higher.", "Some polarisation reaches 1 per μm at 3.57 eV, and at 3.73 eV all of them do, a spread of 0.16 eV. The first polarisation lies nearly perpendicular to the ab plane and the last at 15° from a, 82° apart.", "Up to 11 eV, the mean ε₂, smoothed by 0.1 eV, has a peak of 6.0 at 5.6 eV.", "Spin–orbit coupling, which is left out, narrows the band gap by 0.07 eV, and may move the onsets by as much."]}, "run_times": {"this_property": ["HSE06 single point with band energies (24 atoms, 12 k-points, bands at 5 k-points): 45 s on 32 vCPUs (AMD EPYC).", "r²SCAN+rVV10 single point with independent-particle optics (24 atoms, 24 k-points, 330 bands, k·p interpolation between the k-points): 55 s on 16 vCPUs (AMD EPYC).", "r²SCAN+rVV10 single point with independent-particle optics (24 atoms, 24 k-points, 1 k-point for the optics, 115 empty bands): 47 s on 16 vCPUs (AMD EPYC).", "Together these used 51 vCPU-minutes."]}}